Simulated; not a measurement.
{"formula": "La2Ir4Sn3Sb", "space_group": "P-4m2", "property": "electric field gradients and quadrupole couplings", "method": {"name": "r²SCAN", "program": "dft", "known_error": "These runs use's own PAW data, which differ from the ground state's."}, "notes": ["The gradients are for atoms at rest. Vzz is the tensor's principal value of largest size. A coupling is the size of eQVzz/h, for the isotope's tabulated quadrupole moment Q (Stone, IAEA, INDC(NDS)-0833, 2021). A site's number counts its element's sites in the structure's order.", "Spin–orbit coupling is left out, which can move the gradients at and beside Ir, Sn and Sb. In our tests it moved some heavy elements' by next to nothing, and Bi's in Bi₂Se₃ by over half."], "caution": "Some of these results are doubtful; see the notes after them.", "structure": {"cell": {"a": 4.523, "c": 10.721}, "sites": [["La", "2g", 0, 0.5, 0.25], ["Ir", "1a", 0, 0, 0], ["Ir", "1b", 0.5, 0.5, 0], ["Ir", "2g", 0, 0.5, 0.6268], ["Sn", "1c", 0.5, 0.5, 0.5], ["Sn", "2g", 0, 0.5, 0.8698], ["Sb", "1d", 0, 0, 0.5]], "relaxed_in": "r²SCAN", "starting_structure": "a calculated one from the Alexandria database"}, "values": {"sites": {"La": {"Vzz_1e21_V_per_m2": 4.61, "asymmetry": 0.45, "isotope": "139La", "quadrupole_coupling_size_MHz": 23.0, "highest_NQR_line_MHz": 4.82}, "Ir1": {"Vzz_1e21_V_per_m2": -2.29, "asymmetry": 0.0, "Vzz_axis": "along c", "isotope": "191Ir", "quadrupole_coupling_size_MHz": 45.3, "highest_NQR_line_MHz": 22.6}, "Ir2": {"Vzz_1e21_V_per_m2": -2.18, "asymmetry": 0.0, "Vzz_axis": "along c", "isotope": "191Ir", "quadrupole_coupling_size_MHz": 43.0, "highest_NQR_line_MHz": 21.5}, "Ir3": {"Vzz_1e21_V_per_m2": 6.25, "asymmetry": 0.76, "Vzz_axis": "at right angles to c", "isotope": "191Ir", "quadrupole_coupling_size_MHz": 123, "highest_NQR_line_MHz": 67.3}, "Sn1": {"Vzz_1e21_V_per_m2": -11.7, "asymmetry": 0.0}, "Sn2": {"Vzz_1e21_V_per_m2": -7.75, "asymmetry": 0.01}, "Sb": {"Vzz_1e21_V_per_m2": -9.48, "asymmetry": 0.0, "isotope": "121Sb", "quadrupole_coupling_size_MHz": 125, "highest_NQR_line_MHz": 37.4}}}, "ground_state": {"method": "r²SCAN", "program": "dft", "energy_above_hull_meV_per_atom": 8, "magnetic_order": "none"}, "notes_on_the_results": {"notes": ["By Löwdin's projections in the DFT code, Ir1's d orbitals hold 8.18 electrons, and dxy + dx²−y² − (dxz + dyz)/2 − dz² is −0.20, with z along the axis of Vzz; Ir2's d orbitals hold 8.17 electrons, and dxy + dx²−y² − (dxz + dyz)/2 − dz² is −0.18, with z along the axis of Vzz; Ir3's d orbitals hold 8.25 electrons, and dxy + dx²−y² − (dxz + dyz)/2 − dz² is +0.05, with z along the axis of Vzz. These counts move charge from anions to cations, so they compare only between sites with like neighbours, and to about 0.03 electron. A positive imbalance makes Vzz more positive, but uneven p orbitals, which aren't counted, often outweigh it.", "The gradient at Ir1, Ir2 and Ir3 is less sure than the known error says.", "At La, Sn1, Sn2 and Sb, a coarser mesh of k-points may change the gradient by up to a quarter, or by 0.04 × 10²¹ V/m² where it is small."]}, "run_times": {"this_property": ["r²SCAN single point with electric field gradients (10 atoms, 1,800 k-points): 2.1 min on 4 vCPUs (Intel Xeon).", "r²SCAN single point with electric field gradients on a coarser k-mesh as a check (10 atoms, 784 k-points): 2.4 min on 4 vCPUs (Intel Xeon).", "r²SCAN single point (10 atoms, 384 k-points): 40 s on 4 vCPUs (AMD EPYC).", "Together these used 21 vCPU-minutes."]}}